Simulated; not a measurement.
{"formula": "KAcHfO4", "space_group": "I4mm", "property": "band gap", "method": {"name": "HSE06, without phonons or spin–orbit coupling, but for the values that name the coupling", "program": "dft", "known_error": "In our tests on crystals other than halides to which it gave 4 to 6 eV, HSE06 missed 14 measured band gaps by 0.4 eV on average, nearly always too narrow, and 28 edges of absorption by as much, either way."}, "notes": ["HSE06's band edges were sought on its k-mesh, at points where the ground state's bands lie at or near their edges, and where its own levels pointed to a narrower gap. So a place that symmetry doesn't fix is usually taken from those bands, and is only rough.", "The change that spin–orbit coupling makes to the gap is from HSE06 made self-consistent with it.", "Coordinates of k are in the reciprocal axes of the conventional cell."], "values": {"band_gap_eV": 5.29, "gap_type": "indirect", "valence_top_at": "near k = (0.25, 0, 0)", "conduction_bottom_at": "zone-boundary point k = (0, 0, 1)", "least_direct_gap_eV": 5.41, "least_direct_gap_at": "zone-boundary point k = (0, 0, 1)", "band_gap_with_spin_orbit_eV": 5.23, "least_direct_gap_with_spin_orbit_eV": 5.27}, "structure": {"cell": {"a": 4.076, "c": 13.153}, "sites": [["K", "2a", 0, 0, 0], ["Ac", "2a", 0, 0, 0.2974], ["Hf", "2a", 0, 0, 0.6372], ["O", "2a", 0, 0, 0.4841], ["O", "2a", 0, 0, 0.8067], ["O", "4b", 0, 0.5, 0.1604]], "relaxed_in": "r²SCAN", "starting_structure": "a calculated one from the Alexandria database"}, "ground_state": {"method": "r²SCAN", "program": "dft", "energy_above_hull_meV_per_atom": 6, "band_gap_eV": 4.25, "band_gap_with_spin_orbit_eV": 4.19, "magnetic_order": "none"}, "run_times": {"this_property": ["HSE06 single point with band energies, 2 runs (7 atoms): 8 s (32 k-points, bands at 1 k-point) and 26 s (75 k-points, bands at 5 k-points) on 16 vCPUs (Intel Xeon).", "HSE06+SOC single point with band energies (7 atoms, 32 k-points, bands at 1 k-point): 1.9 min on 32 vCPUs (Intel Xeon).", "Together these used 69 vCPU-minutes."]}}